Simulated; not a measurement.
{"formula": "FeAs4", "space_group": "C222_1", "property": "point defect", "of": {"defect": "Si on As's site", "site": ["As", "8c", 0.2189, 0.4772, 0.7022]}, "method": {"name": "HSE06 supercell at one k-point, with the atoms held where r²SCAN left them after a search in PBEsol, and corrected for its size", "program": "VASP 6.6.1, with our DFT code for the band gap and the permittivities, and pydefect 0.10.1 for the correction"}, "notes": ["Charges from +1 to −1 were calculated, in a supercell of 60 atoms whose images lie 11.0 Å apart. There, at one mean-value k-point, away from Γ, VASP relaxed nine defect structures with PBEsol, and then, with r²SCAN, the best at each charge that the defect held. A relaxation stops, often at its first step in the second functional, once it is predicted to gain under 4 meV more in the first or 8 meV in the second, and that gain is counted. One that runs out of steps may have up to 50 meV left. The size correction (after Kumagai and Oba) uses a static permittivity of 28 to 33 by axis. Of two sites it is on the one that is lowest at a charge of −1, by 0.40 eV in PBEsol. Its other charges were started only there, and on another site its levels may differ.", "Only the nearest neighbours are listed, so longer bonds may be left out.", "HSE06 may make the gap of a non-magnetic compound of Fe far too wide, as it does pyrite's by over 1 eV, so levels may lie nearer one edge or both than is given.", "The remaining notes are on the crystal's structure and ground state.", "r²SCAN puts the magnetic metals Cr, Fe and Co too low in energy beside many of their compounds, so one that has been made can seem unstable, most of all where that element is among its competing phases."], "caution": "Some of these results are doubtful; see the notes after them.", "values": {"host_band_gap_eV": 1.5}, "structure": {"cell": {"a": 5.389, "b": 10.97, "c": 5.931}, "sites": [["Fe", "4b", 0, 0.1787, 0.25], ["As", "8c", 0.1815, 0.1881, 0.6242], ["As", "8c", 0.2189, 0.4772, 0.7022]], "relaxed_in": "r²SCAN", "starting_structure": "a calculated one from the Alexandria database"}, "ground_state": {"method": "r²SCAN", "program": "our DFT code", "energy_above_hull_meV_per_atom": 30, "magnetic_order": "none"}, "notes_on_the_results": {"notes": ["VASP then ran HSE06 on two of the defect's structures and on the perfect cell, with the atoms held. Those are the states that were stable in r²SCAN or might become so, and the hybrid hasn't tested any other charge. The valence-band top is the perfect cell's highest level, moved by r²SCAN's step from its k-point to the true top, and the gap of 1.5 eV is HSE06's by our DFT code.", "As the Fermi level rises through the gap, the defect's charge goes from 0 to −1. (0/−1) lies 0.89 eV above the valence-band top and 0.61 eV below the conduction-band bottom. No positive state was found to be stable in the gap.", "Counting from the valence-band top, the study from r²SCAN's energies, in the same gap, has (0/−1) shallow, about 0.016 eV from the valence-band top by a hydrogen-like model.", "At a charge of −1, it has 1 Fe at 2.24 Å and 3 As at 2.37 to 2.46 Å, where As had 1 Fe at 2.30 Å and 3 As at 2.43 to 2.59 Å. At a charge of 0, with one unpaired electron and 77% of the atoms' spin on one Fe, it has 1 Fe at 2.24 Å and 3 As at 2.37 to 2.46 Å, where As had 1 Fe at 2.30 Å and 3 As at 2.43 to 2.59 Å.", "At a charge of 0, HSE06 leaves a force of 1.0 eV/Å, net of any in the perfect cell, on an atom, so that state might gain up to some tenths of an eV by relaxing.", "The remaining notes are on the crystal's structure and ground state.", "Another structure of this formula, one built by analogy with a form of FeP₄, in space group C2/c, lies 13 meV per atom below the crystal.", "At its size, the gap in r²SCAN is typically 20 to 40% too narrow, by our tests, and can be under half the real one."], "on_the_method": {"known_error": "Only two deep acceptors' levels were checked, which were 0.06 and 0.13 eV deeper than measured."}}, "run_times": {"this_property": ["Our DFT code, r²SCAN single point (10 atoms, 72 k-points): 19 s on 4 vCPUs (Intel Xeon).", "Our DFT code, HSE06 single point with band energies (10 atoms, 90 k-points, bands at 10 k-points): 3.8 min on 16 vCPUs (Intel Xeon).", "Our DFT code, r²SCAN single point with band energies (10 atoms, 135 k-points, bands at 4 k-points): 19 s on 4 vCPUs (Intel Xeon).", "Our DFT code, r²SCAN DFPT Γ-point phonons, permittivity and Born charges with their ground state (10 atoms, 240 k-points, further k-points of its own for the field's response): 72 s on 16 vCPUs (Intel Xeon).", "pydefect, finite-size charge corrections, 9 runs: 2 to 3 s each on 4 vCPUs (AMD EPYC), summing to 21 s.", "Its runs, timed or not, include those on the perfect crystal, and the semilocal search for the defect's structures."]}}